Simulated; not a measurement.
{"formula": "Sr2In", "space_group": "Cmcm", "property": "plasma frequency and Fermi velocity", "method": {"name": "r²SCAN", "program": "The DFT code and BoltzTraP2 26.3.1", "known_error": "In our tests on 28 metals, its plasma frequencies missed the measured ones by 13% in the median and were mostly too high, most of all in the magnets Fe and FeSn, at 1.7 and 2.6 times the measured."}, "notes": ["BoltzTraP2 interpolated the bands from 1080 irreducible k-points. The sums over the Fermi surface are at 300 K, without spin–orbit coupling. The plasma frequency is Drude's, unscreened. All electrons are taken to have one mean free path λ, which isn't calculated. Correlations that make electrons heavier are left out.", "These are the figures of the magnetic order that is given, and can change much with that order."], "caution": "The crystal's structure or ground state is in some doubt; see the notes after the results.", "values": {"plasma_frequency_eV": 3.23, "rms_fermi_velocity_1e5_m_per_s": 5.37, "resistivity_times_mean_free_path_1e-16_ohm_m2": 28.0, "lowest_plasma_frequency_eV": 2.25, "highest_plasma_frequency_eV": 4.31, "resistivity_times_mean_free_path_along_best_axis_1e-16_ohm_m2": 17.9, "resistivity_times_mean_free_path_along_worst_axis_1e-16_ohm_m2": 49.0, "spin_polarisation_of_current_percent": -1}, "structure": {"cell": {"a": 4.19, "b": 19.338, "c": 5.969}, "sites": [["Sr", "4c", 0, 0.0735, 0.25], ["Sr", "4c", 0, 0.788, 0.25], ["In", "4c", 0, 0.4274, 0.25]], "relaxed_in": "r²SCAN", "starting_structure": "a calculated one from the Alexandria database"}, "ground_state": {"method": "r²SCAN", "program": "dft", "energy_above_hull_meV_per_atom": 87, "magnetic_order": "ferromagnetic", "kind_of_order_is_decided_in_this_method": false}, "notes_on_the_results": {"notes": ["The plasma frequency is 4.31 eV along a, 2.79 along c and 2.25 along b, with a root mean square of 3.23.", "The resistivity times λ is 17.9 × 10⁻¹⁶ Ω m² along a, 32.2 along c and 49.0 along b, with a harmonic mean of 28.0.", "The mean plasma frequency is 2.27 eV for the majority spin and 2.30 eV for the minority spin, which add in squares. In these sums the two spins have 0.33 and 0.23 states per eV and atom, with root-mean-square velocities of 4.93 and 5.95 × 10⁵ m/s. With one relaxation time, the current's spin polarisation is 1%, in favour of the minority spin.", "The remaining notes are on the crystal's structure and ground state.", "Another structure of this formula, one built by analogy with a form of Eu₂In, in space group Pnma, lies 79 meV per atom below the crystal.", "DFT often gives a metal weak moments that the real one lacks, so this one's may not be real."]}, "run_times": {"this_property": ["r²SCAN single point with band energies, 7 runs (6 atoms, 400 k-points, spin-polarised): from 22 s (bands at 68 k-points) to 39 s (bands at 1,080 k-points) on 16 vCPUs (Intel Xeon), summing to 3.3 min.", "BoltzTraP2, band interpolation and Boltzmann transport, 4 runs (6 atoms): from 6 s (11 bands, 68 irreducible k-points) to 13 s (12 bands, 1,080 irreducible k-points) on 4 vCPUs (AMD EPYC), summing to 33 s.", "Together these used 55 vCPU-minutes."]}}